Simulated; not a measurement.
{"formula": "Cu2WSe4", "space_group": "I-42m", "property": "Seebeck coefficient against doping and temperature", "of": {"carriers": "electrons"}, "method": {"name": "Boltzmann equation at a constant relaxation time, on r²SCAN's bands with spin–orbit coupling and without rVV10", "program": "The DFT code and BoltzTraP2 26.3.1", "known_error": "In our only tests with gaps over 1 eV in r²SCAN, on three oxides and TiCoSb, whose gaps reach 2.2 eV, it fell short of all 14 measured coefficients, typically by a third."}, "notes": ["BoltzTraP2 interpolated the bands from 143 k-points that symmetry leaves distinct, and misses further points near the edges by about 2 meV.", "Each mass is that of one parabolic band with as many electrons and the same conductivity or Seebeck coefficient. Those are of the electrons alone, and count the undoped crystal's own among them.", "The values without an axis are for grains of all orientations side by side.", "While one sign of carrier conducts, the coefficient depends on how the relaxation time changes with energy, and not on its length. The second set of values has scattering in proportion to the density of states, which in doped crystals missed measurements by more, nearly always falling short, and sometimes had the wrong sign.", "Doping only moves the Fermi level in the static crystal's bands, which is crude at 10²¹ per cm³. Phonon drag and polarons are left out, and whether the crystal can be so doped or so heated isn't calculated.", "The remaining notes are on the crystal's structure and ground state.", "r²SCAN+rVV10 puts Cu's and Ag's filled d levels too high, so such a compound's gap is typically 0.6 to 1.1 eV too narrow, and can close."], "caution": "Some of these results are doubtful; see the notes after them.", "values": {"net_doping_per_cm3": [1e+18, 1e+19, 1e+20, 1e+21], "seebeck_coefficient_microvolt_per_K": {"300 K": [-654, -457, -270, -127], "600 K": [-773, -575, -378, -194], "900 K": [-725, -617, -420, -225]}, "seebeck_coefficient_with_scattering_by_density_of_states_microvolt_per_K": {"300 K": [-545, -349, -167, -41], "600 K": [-674, -476, -282, -114], "900 K": [-540, -545, -351, -167]}, "seebeck_coefficient_by_axis_microvolt_per_K": {"a": {"300 K": [-657, -460, -274, -131], "600 K": [-777, -578, -382, -196], "900 K": [-705, -619, -422, -227]}, "c": {"300 K": [-647, -450, -261, -117], "600 K": [-765, -567, -371, -188], "900 K": [-774, -613, -416, -221]}}, "conductivity_over_relaxation_time_1e18_per_ohm_m_s": {"300 K": [0.011, 0.11, 1.1, 9.6], "600 K": [0.0086, 0.086, 0.85, 7.7], "900 K": [0.0072, 0.067, 0.67, 6.2]}, "conductivity_over_relaxation_time_by_axis_1e18_per_ohm_m_s": {"a": {"300 K": [0.011, 0.11, 1.1, 10], "600 K": [0.0089, 0.089, 0.89, 8.1], "900 K": [0.0076, 0.071, 0.7, 6.6]}, "c": {"300 K": [0.011, 0.11, 1.1, 8.7], "600 K": [0.0079, 0.079, 0.78, 6.9], "900 K": [0.0062, 0.06, 0.6, 5.5]}}, "undoped_seebeck_coefficient_microvolt_per_K": {"900 K": 446}, "undoped_seebeck_coefficient_with_scattering_by_density_of_states_microvolt_per_K": {"900 K": 654}, "undoped_seebeck_coefficient_by_axis_microvolt_per_K": {"a": {"900 K": 520}, "c": {"900 K": 58}}, "undoped_conductivity_over_relaxation_time_1e18_per_ohm_m_s": {"900 K": 0.0035}, "undoped_conductivity_over_relaxation_time_by_axis_1e18_per_ohm_m_s": {"a": {"900 K": 0.0044}, "c": {"900 K": 0.0017}}, "undoped_carriers_of_each_sign_per_cm3": {"900 K": 1.3e+17}, "fermi_level_above_the_conduction_band_bottom_eV": {"300 K": [-0.12, -0.06, 0.0, 0.09], "600 K": [-0.32, -0.21, -0.08, 0.05], "900 K": [-0.55, -0.37, -0.2, 0.0]}, "conductivity_mass_in_electron_masses": {"300 K": [2.5, 2.5, 2.5, 2.9], "600 K": [3.3, 3.3, 3.3, 3.6], "900 K": [4.2, 4.2, 4.2, 4.5]}, "seebeck_mass_in_electron_masses": {"300 K": [3.5, 3.5, 3.7, 4.8], "600 K": [4.4, 4.4, 4.4, 4.5], "900 K": [4.1, 4.1, 4.1, 4.0]}, "highest_power_factor_over_relaxation_time_1e10_W_per_m_K2_s": {"300 K": 15, "600 K": 29, "900 K": 32}, "doping_at_that_power_factor_per_cm3": {"300 K": 1e+21, "600 K": 1e+21, "900 K": 1e+21}, "seebeck_coefficient_at_that_power_factor_microvolt_per_K": {"300 K": -127, "600 K": -194, "900 K": -225}, "gap_of_these_bands_eV": 1.35}, "structure": {"cell": {"a": 5.517, "c": 10.797}, "sites": [["Cu", "4c", 0, 0.5, 0], ["W", "2a", 0, 0, 0], ["Se", "8i", 0.2433, 0.2433, 0.1305]], "relaxed_in": "r²SCAN+rVV10", "starting_structure": "a calculated one from the Materials Project"}, "ground_state": {"method": "r²SCAN+rVV10", "program": "dft", "energy_above_hull_meV_per_atom": 6, "magnetic_order": "none"}, "notes_on_the_results": {"notes": ["The undoped crystal's own electrons and holes change the coefficient by 10 μV/K or more up to 10¹⁸ per cm³ at 900 K, and the second set's often at heavier doping and lower temperature too. Those values hang on the gap, and on giving electrons and holes the same relaxation time. r²SCAN usually makes a gap too narrow. HSE06 gives these bands a gap of 1.89 eV.", "The bands have a gap of 1.35 eV, against a gap of 1.40 eV without spin–orbit coupling.", "Within 0.3 eV of their bottom, the conduction bands have minima at a point near k = (0.07, 0, 0.99) (one valley, in one spin–orbit branch), at the zone-boundary point k = (0, 0, 1) (one valley, 0.03 eV higher) and at a point near k = (0.32, 0.32, 0) (4 valleys, in one spin–orbit branch, 0.17 eV higher). Here k is in the reciprocal axes of the conventional cell. Valleys with a barrier of under 15 meV between them count as one. Where the coupling parts the spins, a valley that is named for a point may lie beside it.", "The undoped values hang on the gap, and the coefficient above all on the assumption that electrons and holes have the same relaxation time. At 300 and 600 K the gap is too wide for the sums to give them.", "The highest power factor is sought among the dopings of 10¹⁷ to 10²¹ per cm³ that give the coefficient the carriers' own sign, and leave the Fermi level within 0.5 eV of the gap. At 300, 600 and 900 K it is still rising at one of those limits."]}, "run_times": {"this_property": ["r²SCAN single point, 2 runs (7 atoms): 7 s (75 k-points) and 15 s (245 k-points) on 4 vCPUs (AMD EPYC).", "r²SCAN single point with band energies, 2 runs (7 atoms, 75 k-points): 13 s (bands at 34 k-points) and 20 s (bands at 63 k-points) on 4 vCPUs (AMD EPYC).", "r²SCAN+SOC single point with band energies, 3 runs (7 atoms, 75 k-points): from 13 s (bands at 34 k-points) to 40 s (bands at 119 k-points) on 16 vCPUs (AMD EPYC), summing to 67 s.", "BoltzTraP2, band interpolation and Boltzmann transport (7 atoms, 16 bands, 143 irreducible k-points): 6 s on 4 vCPUs (Intel Xeon).", "BoltzTraP2, band interpolation and search for valleys (7 atoms, 16 bands, 143 irreducible k-points): 2 s on 4 vCPUs (Intel Xeon).", "Together these used 22 vCPU-minutes."]}}